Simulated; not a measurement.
{"formula": "Ag12Te6Se", "space_group": "R-3", "property": "relaxed structure and formation energy", "method": {"name": "r²SCAN", "program": "dft", "known_error": "On compounds other than oxides and halides in our tests, it missed measured formation enthalpies by 0.06 eV per atom and volumes by 1.6% on average. Its competing phases and elements may have used any of our builds. Put on one zero, their energies agreed within 0.13 meV per atom in nine of ten, but about one magnetic run in fifty ended in another state."}, "notes": ["DFT took every step of the relaxation. No distortion of lower symmetry was looked for, except any that an order of spins or orbitals brings, so the crystal may be unstable against one.", "The values with spin–orbit coupling rest on a further run, with no atom moved. All the others leave it out.", "The hull is built from a list of measured and predicted phases of these elements, in the same method. Most of those were relaxed by a learned potential and then loosely by DFT, which in a few left the potential's cell as it was.", "In our tests the cohesive energies of 22 transition metals missed by 0.4 eV per atom on average, and a compound carries its elements' errors in proportion.", "The states at the Fermi level are averaged over about 0.1 eV.", "A label such as Ag1 counts that element's sites, in the structure's order.", "The formation energy is relative to fcc Ag, trigonal Te and trigonal Se."], "caution": "Some of these results are doubtful; see the notes after them.", "structure": {"cell": {"a": 11.915, "c": 10.96}, "sites": [["Ag", "18f", 0.0357, 0.2252, 0.0896], ["Ag", "18f", 0.0776, 0.2524, 0.4345], ["Te", "18f", 0.0651, 0.227, 0.6952], ["Se", "3a", 0, 0, 0]], "relaxed_in": "r²SCAN", "before_relaxation": {"source": "a calculated one from the Alexandria database", "space_group": "R-3", "cell": {"a": 12.039, "c": 10.862}, "sites": [["Ag", "18f", 0.0364, 0.2232, 0.0975], ["Ag", "18f", 0.0743, 0.2476, 0.4318], ["Te", "18f", 0.0659, 0.2299, 0.6979], ["Se", "3a", 0, 0, 0]]}}, "values": {"formation_energy_eV_per_atom": -0.056, "energy_above_hull_meV_per_atom": 46, "cohesive_energy_eV_per_atom": 2.72, "band_gap_eV": 0.0, "states_at_fermi_level_per_eV_per_atom": 0.46, "unenhanced_sommerfeld_coefficient_mJ_per_K2_per_mol_of_atoms": 1.08, "density_g_per_cm3": 7.91, "volume_Å3_per_atom": 23.64, "magnetic_order": "none", "formation_energy_with_spin_orbit_eV_per_atom": -0.055, "band_gap_with_spin_orbit_eV": 0.0, "states_at_fermi_level_with_spin_orbit_per_eV_per_atom": 0.42, "dimensions_of_bonding": 3, "is_polar": false, "nearest_neighbours_Å": {"Ag–Se": 2.68, "Ag–Te": 2.84}, "neighbours": {"Ag1": "1 Se at 2.68 Å, 4 Te (3 at 2.84 to 3.20 and 1 at 3.61 Å) and 4 Ag (1 at 2.91, 1 at 2.95 and 2 at 3.18 Å) [2 more Te at 4.23 to 4.34 Å]", "Ag2": "4 Te (1 at 2.87, 1 at 2.88 and 2 at 2.96 Å) and 5 Ag at 2.91 to 3.03 Å", "Te": "8 Ag (7 at 2.84 to 3.20 and 1 at 3.61 Å)", "Se": "6 Ag at 2.68 Å"}, "lowest_mixture_of_other_formulas": [{"formula": "Ag2Te", "space_group": "P2_1/c", "share_of_atoms": 0.789, "formation_energy_eV_per_atom": -0.103, "structure_is_from": "our own calculations"}, {"formula": "Ag2Se", "space_group": "P2_12_12_1", "share_of_atoms": 0.158, "formation_energy_eV_per_atom": -0.132, "structure_is_from": "the Materials Project"}, {"formula": "Te", "share_of_atoms": 0.053}], "energy_above_that_mixture_meV_per_atom": 46, "lower_form_from_a_second_start": {"space_group": "R-3", "cell": {"a": 11.853, "c": 11.056}, "sites": [["Ag", "18f", 0.0459, 0.1727, 0.1766], ["Ag", "18f", 0.0739, 0.2348, 0.4265], ["Te", "18f", 0.079, 0.2679, 0.6807], ["Se", "3a", 0, 0, 0]]}}, "notes_on_the_results": {"notes": ["Through its 4 Te and 1 Se, Ag1 shares edges with 8 Ag, and corners with 17 Ag (Ag–Te/Se–Ag 94 to 180°). Through its 4 Te, Ag2 shares edges with 6 Ag, and corners with 16 Ag (Ag–Te–Ag 99 to 166°).", "Started from a learned potential's guess instead, DFT relaxes the crystal into another form, with space group R-3 and 23.60 Å³ per atom, which is 4 meV per atom lower.", "Neighbours in that form: Ag1 has 1 Se at 2.68 Å, 4 Ag (1 at 2.84, 1 at 2.93 and 2 at 3.18 Å) and 4 Te at 2.89 to 3.38 Å [1 more Te at 3.98 Å]. Ag2 has 4 Te at 2.83 to 3.06 Å and 5 Ag at 2.84 to 3.07 Å. Te has 8 Ag at 2.83 to 3.38 Å. Se has 6 Ag at 2.68 Å.", "The other values and the later notes are of the crystal, and not of that form.", "Another structure of this formula, one from Alexandria in space group R-3 too, lies 4 meV per atom below the crystal, which counts as a tie, and has nearly the same volume.", "No lower state came from starting with parallel spins."]}, "run_times": {"relaxation_and_ground_state": ["The learned potential PET-MAD, first guess at the structure, which DFT may not use (19 atoms): 23 s on 4 vCPUs (AMD EPYC).", "r²SCAN single point, 2 runs (19 atoms, 3×3×3 k-mesh, spin-polarised): 32 to 33 s each on 4 vCPUs (Intel Xeon).", "r²SCAN single point, 14 runs: from 6 s (19 atoms, 100 k-points, light settings) to 73 s (19 atoms, 100 k-points, spin-polarised, light settings) on 16 vCPUs, summing to 5.3 min.", "r²SCAN relaxation, 3 runs (19 atoms): from 14 s (100 k-points, 7 steps) to 32 s (100 k-points, 5 steps) on 16 vCPUs, summing to 67 s.", "r²SCAN single point with band energies (19 atoms, 5×5×5 k-mesh, bands at 108 k-points): 18 s on 16 vCPUs (AMD EPYC).", "r²SCAN single point with density of states (19 atoms, 54 k-points, 432-point k-mesh for the density of states): 12 s on 16 vCPUs (AMD EPYC).", "r²SCAN+SOC single point with density of states (19 atoms, 54 k-points, 432-point k-mesh for the density of states): 1.9 min on 16 vCPUs (Intel Xeon).", "Together these used 2.5 vCPU-hours."]}}